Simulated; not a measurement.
{"formula": "K3TmV2O8", "space_group": "P-3m1", "property": "phonon spectrum", "method": {"name": "harmonic phonons by finite displacements in r²SCAN", "program": "Our DFT code for the forces and phonopy 4.13 for the interpolation, with our own scripts for the force constants and sums", "known_error": "In our tests of r²SCAN, 11 of 136 crystals with a measured structure had an imaginary mode, and in 7 crystals whose lowest mode was at 20i to 73i cm⁻¹, VASP's lay within 9 cm⁻¹ of it."}, "notes": ["The force constants are from frozen waves at 4 distinct wavevectors, on a superlattice that is at least 11 Å across.", "The LO–TO splitting is from Born charges and ε∞ found by perturbation theory in our DFT code with r²SCAN.", "The optical frequencies at Γ are without the shift of the longitudinal modes.", "The zone's boundary is listed only where a wave doubles the cell.", "The dispersion's lines are in the reciprocal axes of the conventional cell, and run from Γ up to the wave that doubles the primitive cell. A point with * is interpolated, which is least sure for the lowest branches, and can make a real mode imaginary. At ζ = 0 the longitudinal modes have their shift for that direction.", "A negative frequency is an imaginary one.", "Our tests of these vibrations against measurement had no crystal with a partly filled 4f shell in the core.", "The remaining notes are on the crystal's structure and ground state.", "Tm is calculated as trivalent, with its 4f electrons held in the core, so their moment and levels are left out. Its PAW file is pslibrary's, regenerated with an added f projector that was set by agreement with VASP.", "Tm's empty 4f level may really lie below the conduction band, and narrow the gap.", "The gap in r²SCAN is usually too narrow, unless a real 4f level lies inside it."], "caution": "Some of these results are doubtful; see the notes after them.", "values": {"has_imaginary_modes": true, "most_imaginary_frequency_cm-1": -48, "most_imaginary_at": "A", "highest_frequency_cm-1": 1012, "optical_frequencies_at_gamma_cm-1": [34, 34, 42, 42, 90, 106, 106, 119, 130, 130, 130, 134, 136, 136, 149, 167, 167, 174, 174, 220, 224, 312, 312, 340, 340, 370, 381, 381, 381, 391, 391, 763, 763, 771, 771, 842, 912, 952, 967], "highest_longitudinal_frequency_at_gamma_cm-1": 1012, "frequencies_at_zone_boundary_cm-1": {"A": [-48, -48, 32, 32, 68, 68, 73, 91, 119, 119, 128, 130, 130, 134, 137, 137, 147, 147, 148, 160, 184, 184, 222, 241, 309, 309, 342, 342, 374, 379, 383, 383, 390, 390, 764, 764, 770, 770, 889, 910, 969, 1012], "M": [7, 36, 48, 67, 80, 97, 102, 111, 112, 113, 123, 130, 135, 139, 146, 148, 155, 168, 183, 186, 191, 197, 201, 218, 295, 317, 321, 325, 362, 375, 380, 384, 386, 417, 766, 774, 785, 860, 865, 938, 949, 952], "L": [18, 53, 55, 68, 77, 95, 96, 112, 120, 123, 125, 133, 135, 145, 158, 160, 164, 173, 177, 177, 180, 193, 201, 202, 296, 317, 321, 338, 353, 361, 371, 381, 392, 414, 766, 774, 790, 848, 863, 925, 959, 964]}, "dispersion_cm-1": {"(ζ, 0, 0)": {"ζ = 0": [0, 0, 0, 34, 42, 42, 45, 90, 105, 106, 119, 130, 130, 130, 134, 136, 143, 149, 167, 167, 174, 220, 224, 235, 312, 323, 340, 340, 370, 381, 381, 382, 391, 391, 763, 771, 771, 842, 904, 912, 952, 967], "ζ = 1/4*": [27, 33, 48, 54, 56, 83, 84, 96, 115, 121, 124, 127, 130, 132, 133, 135, 147, 160, 164, 175, 185, 199, 214, 236, 304, 321, 331, 335, 365, 378, 381, 387, 387, 402, 765, 772, 778, 848, 881, 930, 950, 960], "ζ = 1/2": [7, 36, 48, 67, 80, 97, 102, 111, 112, 113, 123, 130, 135, 139, 146, 148, 155, 168, 183, 186, 191, 197, 201, 218, 295, 317, 321, 325, 362, 375, 380, 384, 386, 417, 766, 774, 785, 860, 865, 938, 949, 952]}, "(ζ, ζ, 0)": {"ζ = 0": [0, 0, 0, 34, 42, 42, 45, 90, 105, 106, 119, 130, 130, 130, 134, 136, 143, 149, 167, 167, 174, 220, 224, 235, 312, 323, 340, 340, 370, 381, 381, 382, 391, 391, 763, 771, 771, 842, 904, 912, 952, 967], "ζ = 1/3*": [-21, 40, 40, 88, 88, 105, 111, 111, 118, 120, 120, 128, 129, 144, 144, 160, 166, 166, 174, 180, 185, 185, 213, 213, 300, 317, 317, 329, 362, 363, 363, 395, 395, 417, 773, 773, 785, 862, 862, 936, 949, 949], "ζ = 1/2": [7, 36, 48, 67, 80, 97, 102, 111, 112, 113, 123, 130, 135, 139, 146, 148, 155, 168, 183, 186, 191, 197, 201, 218, 295, 317, 321, 325, 362, 375, 380, 384, 386, 417, 766, 774, 785, 860, 865, 938, 949, 952]}, "(0, 0, ζ)": {"ζ = 0": [0, 0, 0, 34, 34, 42, 42, 90, 105, 105, 129, 130, 130, 130, 134, 136, 136, 153, 167, 167, 174, 174, 220, 270, 312, 312, 340, 340, 381, 381, 381, 381, 391, 391, 763, 763, 771, 771, 888, 912, 967, 1012], "ζ = 1/4*": [-36, -36, 22, 22, 49, 64, 64, 90, 110, 110, 130, 130, 130, 134, 136, 136, 139, 155, 156, 156, 181, 181, 218, 259, 310, 310, 341, 341, 377, 380, 382, 382, 391, 391, 764, 764, 771, 771, 888, 911, 968, 1012], "ζ = 1/2": [-48, -48, 32, 32, 68, 68, 73, 91, 119, 119, 128, 130, 130, 134, 137, 137, 147, 147, 148, 160, 184, 184, 222, 241, 309, 309, 342, 342, 374, 379, 383, 383, 390, 390, 764, 764, 770, 770, 889, 910, 969, 1012]}}, "density_of_states": {"bin_width_cm-1": 100, "percent_of_modes": [15, 37, 5, 21, 2, 0, 0, 7, 5, 7, 0], "percent_imaginary": 0.7}, "mean_frequency_cm-1": null, "zero_point_energy_meV_per_atom": null, "vibrational_entropy_J_per_K_mol_atoms": null, "isochoric_heat_capacity_J_per_K_mol_atoms": null}, "structure": {"cell": {"a": 5.872, "c": 7.491}, "sites": [["K", "1a", 0, 0, 0], ["K", "2d", "1/3", "2/3", 0.3179], ["Tm", "1b", 0, 0, 0.5], ["V", "2d", "1/3", "2/3", 0.7579], ["O", "2d", "1/3", "2/3", 0.9774], ["O", "6i", 0.1738, 0.8262, 0.6758]], "relaxed_in": "r²SCAN", "starting_structure": "a measured one from the Crystallography Open Database"}, "ground_state": {"method": "r²SCAN", "program": "our DFT code", "energy_above_hull_meV_per_atom": 0, "magnetic_order_without_4f_moments": "none"}, "notes_on_the_results": {"notes": ["There are imaginary modes at 1 of the 4 wavevectors that were calculated. The lowest calculated mode is 48i cm⁻¹ at A. It has 64% of its kinetic energy on O and 32% on K. K moves furthest. So the crystal would distort at 0 K, unless zero-point motion prevents it. Heat can make such a structure stable, which harmonic phonons can't show.", "The sums over the modes don't count as values, since they need every mode to be real. With every imaginary mode, which is 0.7% of all, taken as a real one of the same size, the sums over the zone give a mean frequency of 322 cm⁻¹, a zero-point energy of 59.8 meV per atom, and at 298 K an entropy of 27.1 and a heat capacity of 19.8 J/(K·mol of atoms). The lowest gap in the spectrum runs from 270 to 295 cm⁻¹."]}, "run_times": {"this_property": ["Our DFT code, r²SCAN single point, 15 runs (14 atoms, 4×4×4 k-mesh): 11 to 26 s each on 4 vCPUs (AMD EPYC), summing to 5.0 min.", "Our DFT code, r²SCAN single point, 34 runs (28 atoms, 32 k-points): 11 to 22 s each on 16 vCPUs (AMD EPYC), summing to 8.3 min.", "Our DFT code, r²SCAN DFPT permittivity and Born charges with their ground state (14 atoms, 48 k-points): 30 s on 16 vCPUs (AMD EPYC).", "phonopy, phonon spectrum and thermal properties from given force constants (14 atoms): 4 s on 4 vCPUs (AMD EPYC).", "phonopy, phonon density of states from given force constants (14 atoms): 2 s on 4 vCPUs (AMD EPYC).", "phonopy, phonon dispersion from given force constants (14 atoms): 2 s on 4 vCPUs (AMD EPYC).", "Together these used 2.7 vCPU-hours."]}}